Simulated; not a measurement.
{"formula": "TbSF", "space_group": "P4/nmm", "property": "point defect", "of": {"defect": "F vacancy"}, "method": {"name": "HSE06 supercell at one k-point, with the atoms held where r²SCAN left them after a search in PBEsol, and corrected for its size", "program": "VASP 6.6.1, with our DFT code for the band gap and the permittivities, and pydefect 0.10.1 for the correction", "known_error": "Seven anion vacancies' levels were 0.5 eV from measured ones on average."}, "notes": ["Charges from +1 to −1 were calculated, in a supercell of 48 atoms whose images lie 10.2 Å apart. There, at one mean-value k-point, away from Γ, VASP relaxed five defect structures with PBEsol, and then, with r²SCAN, the best at each charge that the defect held. A relaxation stops, often at its first step in the second functional, once it is predicted to gain under 4 meV more in the first or 8 meV in the second, and that gain is counted. One that runs out of steps may have up to 50 meV left. The size correction (after Kumagai and Oba) uses a static permittivity of 13.9 to 15.7 by axis.", "A shallow level's depth isn't the hybrid's own, since the model takes its mass and permittivity from the study in r²SCAN.", "The remaining notes are on the crystal's structure and ground state.", "Tb is calculated as trivalent, with its 4f electrons held in the core, so their moment and levels are left out. Its PAW file is pslibrary's, regenerated with an added f projector that was set by agreement with VASP.", "Tb's filled 4f level can really lie above the anions' bands, and narrow the gap greatly.", "The gap in r²SCAN is typically 20 to 30% too narrow, by our tests."], "structure": {"origin_choice": 2, "cell": {"a": 3.791, "c": 6.813}, "sites": [["Tb", "2c", 0.25, 0.25, 0.2265], ["S", "2c", 0.25, 0.25, 0.6459], ["F", "2a", 0.75, 0.25, 0]], "relaxed_in": "r²SCAN", "starting_structure": "a measured one from the Crystallography Open Database"}, "values": {"host_band_gap_eV": 2.17, "stable_charges": [1, 0], "transition_levels": [{"charges": "+1/0", "above_valence_band_eV": 2.15, "below_conduction_band_eV": 0.02, "kind": "shallow donor"}]}, "ground_state": {"method": "r²SCAN", "program": "our DFT code", "energy_above_hull_meV_per_atom": 0, "magnetic_order_without_4f_moments": "none"}, "notes_on_the_results": {"notes": ["VASP then ran HSE06 on two of the defect's structures and on the perfect cell, with the atoms held. Those are the states that were stable in r²SCAN or might become so, and the hybrid hasn't tested any other charge. The valence-band top is the perfect cell's highest level, moved by r²SCAN's step from its k-point to the true top, and the gap of 2.2 eV is HSE06's by our DFT code. The 4f electrons of Tb are held in the core, so any band edge, level or trapping that they would bring is left out.", "As the Fermi level rises through the gap, the defect's charge goes from +1 to 0. (+1/0) is shallow: no deeper state of its electron was found, and a hydrogen-like model with a calculated band mass of 0.39 free-electron masses binds it by roughly 0.023 eV. No negative state was found to be stable in the gap.", "Counting from the valence-band top, the study from r²SCAN's energies, in the same gap, has (+1/0) shallow, about 0.023 eV from the conduction-band bottom by a hydrogen-like model.", "At a charge of +1, its 4 nearest Tb (at first 2.44 Å away) move about 0.15 Å outwards, and its 4 nearest F (at first 2.68 Å away) move about 0.05 Å inwards."]}, "run_times": {"this_property": ["Our DFT code, r²SCAN single point (6 atoms, 100 k-points): 4 s on 4 vCPUs (AMD EPYC).", "Our DFT code, HSE06 single point (6 atoms, 108 k-points): 9 s on 16 vCPUs (AMD EPYC).", "Our DFT code, r²SCAN single point with band energies (6 atoms, 216 k-points, bands at 4 k-points): 4 s on 4 vCPUs (AMD EPYC).", "Our DFT code, r²SCAN DFPT Γ-point phonons, permittivity and Born charges with their ground state (6 atoms, 150 k-points, 600-point k-mesh for the field's response in a reduced basis, 1,568-point k-mesh for the sum of the electric susceptibility): 98 s on 4 vCPUs (AMD EPYC).", "pydefect, finite-size charge corrections, 6 runs: 2 s each on 4 vCPUs (Intel Xeon), summing to 12 s.", "Its runs, timed or not, include those on the perfect crystal, and the semilocal search for the defect's structures."]}}